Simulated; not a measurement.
{"formula": "AgIn(SeO4)2", "space_group": "C2/m", "property": "infrared spectrum", "method": {"name": "r²SCAN, from the harmonic vibrations at Γ and the Born charges", "program": "dft", "known_error": "In our tests of r²SCAN on 200 measured infrared and Raman lines of 41 crystals, half of the frequencies were within 1.6% and nine in ten within 7%, soft ones worst, but no intensity was compared with a measurement."}, "notes": ["By symmetry, the optical modes are 9Ag + 6Bg, seen in Raman spectra alone; and 7Au + 11Bu, seen in infrared spectra alone.", "Only a few kinds of bond are examined in naming a mode's motion, so it may also stretch others.", "The lines are at their harmonic, transverse frequencies. Stability away from Γ wasn't calculated. Intensities are areas, averaged over directions and for a mole of the formula as it's written. A relative one has the largest as 100, and is null where symmetry forbids the line. Brackets give the direction of the field that is absorbed. Only the main shares of the kinetic energy are given.", "The remaining notes are on the crystal's structure and ground state.", "r²SCAN puts Cu's and Ag's filled d levels too high, so such a compound's gap is typically 0.8 to 1.5 eV too narrow, and can close."], "structure": {"cell": {"a": 8.428, "b": 5.609, "c": 7.409, "beta": 89.22}, "sites": [["Ag", "2a", 0, 0, 0], ["In", "2c", 0, 0, 0.5], ["Se", "4i", 0.3625, 0, 0.2715], ["O", "4i", 0.2494, 0, 0.4555], ["O", "4i", 0.273, 0, 0.0809], ["O", "8j", 0.021, 0.2602, 0.715]], "relaxed_in": "r²SCAN", "starting_structure": "a calculated one, made by putting other elements into a structure from the Materials Project or the Crystallography Open Database and relaxing it with the learned potential PET-OMat"}, "values": {"infrared_active_lines": 18, "strongest_line_cm-1": 784, "its_intensity_km_per_mol": 1734, "total_intensity_km_per_mol": 5682, "highest_polar_longitudinal_frequency_cm-1": 960, "lines": [{"frequency_cm-1": 41, "symmetry": "Au (∥ b)", "relative_intensity": 1, "raman_active": false, "kinetic_energy": "Ag 70%, O 18%"}, {"frequency_cm-1": 76, "symmetry": "Bu (⊥ b)", "relative_intensity": 0, "raman_active": false, "kinetic_energy": "Ag 70%, In 18%"}, {"frequency_cm-1": 81, "symmetry": "Au (∥ b)", "relative_intensity": 2, "raman_active": false, "kinetic_energy": "O 75%, In 20%", "motion": "turns SeO₄ groups"}, {"frequency_cm-1": 87, "symmetry": "Bg", "relative_intensity": null, "raman_active": true, "kinetic_energy": "O 98%", "motion": "turns SeO₄ groups"}, {"frequency_cm-1": 96, "symmetry": "Bu (⊥ b)", "relative_intensity": 3, "raman_active": false, "kinetic_energy": "Ag 60%, O 22%"}, {"frequency_cm-1": 96, "symmetry": "Ag", "relative_intensity": null, "raman_active": true, "kinetic_energy": "O 53%, Se 47%", "motion": "shifts SeO₄ groups"}, {"frequency_cm-1": 128, "symmetry": "Au (∥ b)", "relative_intensity": 9, "raman_active": false, "kinetic_energy": "O 82%", "motion": "turns SeO₄ groups"}, {"frequency_cm-1": 132, "symmetry": "Ag", "relative_intensity": null, "raman_active": true, "kinetic_energy": "Se 56%, O 44%", "motion": "shifts SeO₄ groups"}, {"frequency_cm-1": 139, "symmetry": "Bg", "relative_intensity": null, "raman_active": true, "kinetic_energy": "Se 51%, O 49%", "motion": "shifts SeO₄ groups"}, {"frequency_cm-1": 162, "symmetry": "Bu (⊥ b)", "relative_intensity": 0, "raman_active": false, "kinetic_energy": "In 42%, O 29%, Ag 23%"}, {"frequency_cm-1": 182, "symmetry": "Bu (⊥ b)", "relative_intensity": 11, "raman_active": false, "kinetic_energy": "In 52%, O 27%, Se 18%"}, {"frequency_cm-1": 208, "symmetry": "Au (∥ b)", "relative_intensity": 10, "raman_active": false, "kinetic_energy": "O 64%, In 32%"}, {"frequency_cm-1": 226, "symmetry": "Bg", "relative_intensity": null, "raman_active": true, "kinetic_energy": "O 100%", "motion": "turns SeO₄ groups"}, {"frequency_cm-1": 268, "symmetry": "Ag", "relative_intensity": null, "raman_active": true, "kinetic_energy": "O 79%, Se 21%", "motion": "turns SeO₄ groups"}, {"frequency_cm-1": 287, "symmetry": "Bu (⊥ b)", "relative_intensity": 4, "raman_active": false, "kinetic_energy": "O 57%, In 29%"}, {"frequency_cm-1": 320, "symmetry": "Ag", "relative_intensity": null, "raman_active": true, "kinetic_energy": "O 97%", "motion": "bends SeO₄ groups"}, {"frequency_cm-1": 326, "symmetry": "Bu (⊥ b)", "relative_intensity": 4, "raman_active": false, "kinetic_energy": "O 88%", "motion": "bends SeO₄ groups"}, {"frequency_cm-1": 354, "symmetry": "Au (∥ b)", "relative_intensity": 11, "raman_active": false, "kinetic_energy": "O 69%, Se 29%", "motion": "bends SeO₄ groups"}, {"frequency_cm-1": 371, "symmetry": "Bg", "relative_intensity": null, "raman_active": true, "kinetic_energy": "O 72%, Se 28%", "motion": "bends SeO₄ groups"}, {"frequency_cm-1": 376, "symmetry": "Bg", "relative_intensity": null, "raman_active": true, "kinetic_energy": "O 100%", "motion": "bends SeO₄ groups"}, {"frequency_cm-1": 397, "symmetry": "Bu (⊥ b)", "relative_intensity": 20, "raman_active": false, "kinetic_energy": "O 79%, Se 16%", "motion": "bends SeO₄ groups"}, {"frequency_cm-1": 399, "symmetry": "Ag", "relative_intensity": null, "raman_active": true, "kinetic_energy": "O 80%, Se 20%", "motion": "bends SeO₄ groups"}, {"frequency_cm-1": 405, "symmetry": "Au (∥ b)", "relative_intensity": 0, "raman_active": false, "kinetic_energy": "O 86%", "motion": "bends SeO₄ groups"}, {"frequency_cm-1": 474, "symmetry": "Bu (⊥ b)", "relative_intensity": 23, "raman_active": false, "kinetic_energy": "O 76%, Se 18%", "motion": "bends SeO₄ groups"}, {"frequency_cm-1": 491, "symmetry": "Ag", "relative_intensity": null, "raman_active": true, "kinetic_energy": "O 87%", "motion": "bends SeO₄ groups"}, {"frequency_cm-1": 763, "symmetry": "Bg", "relative_intensity": null, "raman_active": true, "kinetic_energy": "O 81%, Se 19%", "motion": "stretches Se–O antisymmetrically"}, {"frequency_cm-1": 784, "symmetry": "Au (∥ b)", "relative_intensity": 100, "raman_active": false, "kinetic_energy": "O 81%, Se 19%", "motion": "stretches Se–O antisymmetrically"}, {"frequency_cm-1": 796, "symmetry": "Ag", "relative_intensity": null, "raman_active": true, "kinetic_energy": "O 83%, Se 17%", "motion": "stretches Se–O antisymmetrically"}, {"frequency_cm-1": 811, "symmetry": "Bu (⊥ b)", "relative_intensity": 53, "raman_active": false, "kinetic_energy": "O 88%", "motion": "stretches Se–O"}, {"frequency_cm-1": 858, "symmetry": "Bu (⊥ b)", "relative_intensity": 44, "raman_active": false, "kinetic_energy": "O 92%", "motion": "stretches Se–O"}, {"frequency_cm-1": 865, "symmetry": "Ag", "relative_intensity": null, "raman_active": true, "kinetic_energy": "O 98%", "motion": "stretches Se–O"}, {"frequency_cm-1": 927, "symmetry": "Bu (⊥ b)", "relative_intensity": 33, "raman_active": false, "kinetic_energy": "O 81%, Se 19%", "motion": "stretches Se–O antisymmetrically"}, {"frequency_cm-1": 952, "symmetry": "Ag", "relative_intensity": null, "raman_active": true, "kinetic_energy": "O 78%, Se 22%", "motion": "stretches Se–O antisymmetrically"}]}, "ground_state": {"method": "r²SCAN", "program": "dft", "energy_above_hull_meV_per_atom": 1, "magnetic_order": "none"}, "notes_on_the_results": {"notes": ["The Born charges, as means over directions and each element's atoms, are 1.40 for Ag, 3.67 for In, 3.57 for Se and −1.53 for O. A line's dipole needn't follow from the mean Born charges, since their principal values run from −2.93 to −0.90 for O."]}, "run_times": {"this_property": ["r²SCAN DFPT Γ-point phonons, permittivity and Born charges with their ground state (12 atoms, 96 k-points, further k-points of its own for the field's response): 40 s on 16 vCPUs (AMD EPYC)."]}}